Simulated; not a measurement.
{"formula": "C24H16HgMn2N4S6Sb2", "space_group": "P-1", "property": "band gap", "method": {"name": "HSE06, without phonons or spin–orbit coupling, but for the values that name the coupling", "program": "dft", "known_error": "In our tests on eight chalcogenides of divalent manganese, HSE06 missed the measured gap by 0.3 eV on average, and was about 1 eV too narrow in the one oxide."}, "notes": ["Whether the gap is direct is judged in the zone of the magnetic cell, which is twice as large as the crystal's primitive cell and folds its bands.", "That is with the moments along c, and is only an estimate, since a magnet's band edges may be other states in the two methods.", "The remaining notes are on the crystal's structure and ground state.", "r²SCAN+rVV10 can choose the wrong magnetic order, or give one to a crystal that really has none."], "structure": {"cell": {"a": 7.669, "b": 8.43, "c": 11.457, "alpha": 106.92, "beta": 93.15, "gamma": 101.51}, "sites": [["N", "2i", 0.2168, 0.5874, 0.7908], ["N", "2i", 0.4292, 0.7514, 0.6628], ["H", "2i", -0.0201, 0.171, 0.4275], ["H", "2i", 0.0956, 0.7055, 0.1437], ["H", "2i", 0.1136, 0.8462, 0.3676], ["H", "2i", 0.1241, 0.5746, 0.9525], ["H", "2i", 0.1594, 0.3294, 0.3098], ["H", "2i", 0.3871, 0.5863, 0.3065], ["H", "2i", 0.382, 0.0445, 0.3442], ["H", "2i", 0.4026, 0.1386, 0.5742], ["Mn", "2i", 0.4307, 0.8238, 0.8702], ["Hg", "1a", 0, 0, 0], ["C", "2i", 0.0112, 0.6463, 0.1992], ["C", "2i", 0.0219, 0.7241, 0.3236], ["C", "2i", 0.0731, 0.2911, 0.4751], ["C", "2i", 0.0855, 0.3566, 0.6055], ["C", "2i", 0.1101, 0.5101, 0.8545], ["C", "2i", 0.1721, 0.3788, 0.4094], ["C", "2i", 0.2047, 0.5138, 0.6682], ["C", "2i", 0.2943, 0.5372, 0.47], ["C", "2i", 0.3135, 0.6034, 0.5995], ["C", "2i", 0.3983, 0.6336, 0.4062], ["C", "2i", 0.4738, 0.1615, 0.3997], ["C", "2i", 0.4863, 0.215, 0.5282], ["Sb", "2i", 0.3827, 0.2472, 0.8773], ["S", "2i", 0.1488, 0.9702, 0.822], ["S", "2i", 0.341, 0.3448, 0.0891], ["S", "2i", 0.3697, 0.8864, 0.0942]], "relaxed_in": "r²SCAN+rVV10", "starting_structure": "a measured one from the Crystallography Open Database"}, "values": {"band_gap_eV": 2.01, "gap_type": "indirect", "least_direct_gap_eV": 2.04, "band_gap_with_spin_orbit_eV": 2.01}, "ground_state": {"method": "r²SCAN+rVV10", "program": "dft", "energy_above_hull_meV_per_atom": 160, "band_gap_eV": 0.98, "band_gap_with_spin_orbit_eV": 0.98, "magnetic_order": "antiferromagnetic"}, "notes_on_the_results": {"notes": ["Spin–orbit coupling doesn't change the gap in r²SCAN+rVV10 on this structure, and so is taken not to change HSE06's."]}, "run_times": {"this_property": ["HSE06 single point with band energies (110 atoms, 4 k-points, bands at 3 k-points, spin-polarised): 2.5 min on 32 vCPUs (AMD EPYC)."]}}